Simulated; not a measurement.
{"formula": "Co3Pa(BO3)4", "space_group": "C2", "property": "relaxed structure and formation energy", "method": {"name": "r²SCAN+U (U = 2.3 eV on Co)", "program": "dft", "known_error": "On oxides and halides with a U in our tests, it missed measured formation enthalpies by 0.03 eV per atom and volumes by 1% on average."}, "notes": ["A learned potential took the relaxation's first steps, and DFT finished it. No distortion of lower symmetry was looked for, except any that an order of spins or orbitals brings, so the crystal may be unstable against one.", "The values with spin–orbit coupling rest on a further run, with no atom moved and the spins started along c. All the others leave it out. With Pa to Cm we haven't tested the coupling's effect on the formation energy against measurement, and it can differ much between functionals and between programs.", "The hull is built from a list of measured and predicted phases of these elements, in the same method. Most of those were relaxed by a learned potential and then loosely by DFT, which in a few left the potential's cell as it was.", "The energies of the metals with a U, and of O₂, F₂ and Cl₂, each have a shift that is fitted to measured formation enthalpies.", "A label such as Co1 counts that element's sites, in the structure's order.", "Our list of phases has no other structure of this formula, so none was compared.", "Few compounds of Pa have been made, so a missing competing phase is likelier than usual.", "Protactinium has no stable isotope, so this crystal is radioactive.", "Its gap is called direct or indirect in the zone of the magnetic cell, which is twice as large as the crystal's primitive cell and folds its bands.", "In our tests on oxides, the gap in r²SCAN with a U missed measured ones by 0.5 eV on average, and was about as often too wide as too narrow.", "r²SCAN+U can choose the wrong magnetic order, or give one to a crystal that really has none.", "With a U, an order of the d orbitals can distort a crystal far more than it really does."], "caution": "Some of these results are doubtful; see the notes after them.", "values": {"formation_energy_eV_per_atom": -2.351, "energy_above_hull_meV_per_atom": 117, "band_gap_eV": 1.02, "gap_is_direct": false, "least_direct_gap_eV": 1.05, "density_g_per_cm3": 5.3, "volume_Å3_per_atom": 10.08, "magnetic_order": "antiferromagnetic", "kind_of_order_is_decided_in_this_method": false, "net_moment_μB_per_formula_unit": 0.0, "formation_energy_with_spin_orbit_eV_per_atom": -2.355, "band_gap_with_spin_orbit_eV": 1.0, "dimensions_of_bonding": 3, "is_polar": true, "nearest_neighbours_Å": {"B–O": 1.32, "Co–O": 1.94, "Pa–O": 2.18}, "neighbours": {"Co1": "6 O (2 at 1.94, 2 at 2.04 and 2 at 2.06 Å) [CoO₆ octahedron, angles 76 to 102°]", "Co2": "6 O at 2.02 to 2.15 Å [CoO₆ octahedron, angles 74 to 105°]", "Pa": "8 O at 2.18 to 2.47 Å [2 more O at 3.26 Å]", "B1, B2 and B3": "3 O at 1.32 to 1.39 Å", "O1, O2 and O3": "1 B at 1.32 to 1.39 Å and 2 Co at 1.94 to 2.12 Å", "O4 and O5": "1 B at 1.37 to 1.38 Å, 1 Co at 2.06 to 2.12 Å and 1 Pa at 2.18 to 2.32 Å", "O6": "1 B at 1.37 Å, 2 Co at 2.06 and 2.15 Å and 1 Pa at 2.47 Å", "O7": "1 B at 1.38 Å, 1 Co at 2.04 Å (B–O–Co 132°) and 1 Pa at 2.46 Å"}, "shortest_distances_of_other_pairs_Å": {"Co–Co": 3.2, "Co–Pa": 3.55}, "lowest_mixture_of_other_formulas": [{"formula": "CoB4O7", "space_group": "Pbca", "share_of_atoms": 0.42, "formation_energy_eV_per_atom": -2.457, "structure_is_from": "the Materials Project"}, {"formula": "Co4B6O13", "space_group": "I-43m", "share_of_atoms": 0.23, "formation_energy_eV_per_atom": -2.239, "structure_is_from": "the Materials Project"}, {"formula": "Pa2O5", "space_group": "R-3m", "share_of_atoms": 0.175, "formation_energy_eV_per_atom": -3.954, "structure_is_from": "our own calculations"}, {"formula": "Co3O4", "space_group": "Fd-3m", "share_of_atoms": 0.175, "formation_energy_eV_per_atom": -1.309, "structure_is_from": "the Materials Project"}], "energy_above_that_mixture_meV_per_atom": 117}, "structure": {"cell": {"a": 7.899, "b": 9.293, "c": 6.025, "beta": 114.28}, "sites": [["Co", "2a", 0, 0, 0], ["Co", "4c", 0.2144, 0.3328, 0.5309], ["Pa", "2a", 0, 0.5973, 0], ["B", "2b", 0, 0.0534, 0.5], ["B", "2b", 0, 0.6042, 0.5], ["B", "4c", 0.2249, 0.2868, 0.0524], ["O", "2b", 0, 0.1985, 0.5], ["O", "2b", 0, 0.4619, 0.5], ["O", "4c", 0.06, 0.9795, 0.3448], ["O", "4c", 0.0847, 0.6752, 0.3718], ["O", "4c", 0.1658, 0.3893, 0.1685], ["O", "4c", 0.1755, 0.8256, 0.0783], ["O", "4c", 0.216, 0.1386, 0.0657]], "relaxed_in": "r²SCAN+U (U = 2.3 eV on Co)", "before_relaxation": {"source": "a calculated one from the Alexandria database", "space_group": "R32", "cell": {"a": 9.618, "c": 7.784}, "sites": [["Co", "9d", 0.5562, 0, 0], ["Pa", "3a", 0, 0, 0], ["B", "3b", 0, 0, 0.5], ["B", "9e", 0.4508, 0, 0.5], ["O", "9e", 0.5912, 0, 0.5], ["O", "9e", 0.8567, 0, 0.5], ["O", "18f", 0.0225, 0.2055, 0.17]]}}, "notes_on_the_results": {"notes": ["The crystal's relaxation began in space group R32 with 20 atoms in the primitive cell, and didn't keep that symmetry.", "Through its 6 O, Co1 shares edges with 2 Co and 1 Pa, and corners with 2 Pa and 6 B. Through its 6 O, Co2 shares edges with 2 Co and 1 Pa, and corners with 1 Pa and 6 B. Through its 8 O, Pa shares edges with 3 Co and 2 B, and corners with 4 Co and 4 B. Through its 3 O, B1 shares corners with 6 Co. Through its 3 O, B2 shares corners with 4 Co and 2 Pa. Through its 3 O, B3 shares an edge with 1 Pa, and corners with 4 Co and 1 Pa.", "The formation energy is relative to Co's fitted energy, tetragonal Pa, α-rhombohedral B and O₂'s fitted energy.", "Occupations of the d shells' natural orbitals, out of 1 for each spin, with U = 2.3 eV on Co: Co2, majority 1.00 × 3, 0.99 × 2 and minority 0.99 × 2, 0.12, 0.10, 0.03; Co1, majority 1.00 × 3, 0.99 × 2 and minority 1.00, 0.36, 0.19, 0.18, 0.14.", "The electrons with a U may settle in several states, and this is the lowest that a search found in this cell. The orbitals with a U have less symmetry than the starting structure, and the atoms were free to follow."]}, "run_times": {"relaxation_and_ground_state": ["The learned potential PET-OMat, first guess at the structure, which DFT may not use (20 atoms): 14 s on 4 vCPUs (AMD EPYC).", "r²SCAN+U single point, 12 runs: from 33 s (20 atoms, 4×4×4 k-mesh, spin-polarised, light settings) to 5.1 min (20 atoms, 54 k-points, spin-polarised) on 4 vCPUs, summing to 20 min.", "r²SCAN+U single point, 11 runs (spin-polarised): from 14 s (20 atoms, 60 k-points, light settings) to 3.5 min (40 atoms, 96 k-points) on 16 vCPUs, summing to 12 min.", "r²SCAN+U search for the lowest filling of the orbitals, 4 runs (spin-polarised, light settings): from 41 s (40 atoms, 9 k-points) to 4.3 min (20 atoms, 3×3×3 k-mesh) on 4 vCPUs (AMD EPYC), summing to 9.6 min.", "r²SCAN+U relaxation, 5 runs (spin-polarised): from 5.1 min (20 atoms, 100 k-points, 6 steps) to 33 min (20 atoms, 6×6×6 k-mesh, 18 steps) on 16 vCPUs (Intel Xeon), summing to 63 min.", "r²SCAN+U single point with band energies, 3 runs (40 atoms, spin-polarised): from 74 s (18 k-points, bands at 10 k-points) to 6.9 min (96 k-points, bands at 78 k-points) on 16 vCPUs (Intel Xeon), summing to 12 min.", "r²SCAN+U+SOC single point with band energies (40 atoms, 18 k-points, bands at 10 k-points): 9.1 min on 16 vCPUs (Intel Xeon).", "Together these used 28 vCPU-hours."]}}